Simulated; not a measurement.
{"formula": "LiTaO3", "space_group": "R3c", "property": "sound speeds, the Debye temperature, and rough estimates of the thermal conductivity", "method": {"name": "Christoffel's equation for sound, starting from the crystal as relaxed in vdW-DF-cx", "program": "VASP 6.6.1", "run_in": "vdW-DF-cx", "by_quantity": ["Debye temperature, longitudinal speed of sound, transverse speed of sound: vdW-DF-cx, from the elastic constants"], "in_general": "The elastic constants, from strained cells in the ground state's own method, give the speeds and the Debye temperature. Cahill's model gives the conductivity of a glass, and Slack's formula a rough one for the crystal, with no scattering calculated and the anharmonicity guessed from Poisson's ratio. In our test on 51 measured crystals, with r²SCAN's elastic constants, Slack's was typically off by a factor of 2.6, either way. The ground state's own program gives the stresses. Our own scripts fit the elastic constants to them, and apply the published formulas."}, "structure": {"cell": {"a": 5.152, "c": 13.801}, "sites": [["Li", "6a", 0, 0, 0], ["Ta", "6a", 0, 0, 0.2166], ["O", "18b", 0.0476, 0.344, 0.2861]], "relaxed_in": "vdW-DF-cx", "starting_structure": "a measured one from the Crystallography Open Database"}, "values": {"longitudinal_sound_speed_of_a_polycrystal_in_km/s": 5.81, "shear_sound_speed_of_a_polycrystal_in_km/s": 3.47, "Debye_mean_of_the_sound_speeds_in_km/s": 3.84, "highest_sound_speed_in_any_direction_in_km/s": 6.08, "lowest_sound_speed_in_any_direction_in_km/s": 3.31, "acoustic_impedance_of_a_polycrystal_in_MRayl": 43.0, "Debye_temperature_from_the_elastic_constants_in_K": 521, "least_lattice_thermal_conductivity_at_300_K_by_Cahill's_model_in_W/(m_K)": 1.24, "lattice_thermal_conductivity_at_300_K_by_Slack's_formula_in_W/(m_K)": 18.2}, "notes_on_the_results": {"notes": ["Sound, from the elastic constants by VASP's vdW-DF-cx: in a polycrystal 5.81 km/s lengthwise and 3.47 in shear, from a bulk modulus of 131 GPa, a shear modulus of 89.4 GPa and a density of 7.41 g/cm³. Its acoustic impedance is 43.0 MRayl.", "The three waves' speeds in km/s are 5.61, 3.70 and 3.35 along a; 6.04, 3.57 and 3.57 along c. Over all directions they range from 3.31 to 6.08.", "Debye temperature: 521 K, from a mean speed of 3.84 km/s, which is over the single crystal's directions and weights the slowest waves most.", "Cahill's model gives 1.24 W/(m K) at 300 K for the conductivity that its lattice would have as a glass, which is roughly the least that it could have.", "Slack's formula gives 18 W/(m K) at 300 K, for 10 atoms in the primitive cell and a Grüneisen parameter of 1.37, which is only guessed from Poisson's ratio, 0.22. No scattering of phonons was calculated."]}, "run_times": {"this_calculation": ["The learned potential PET-OMat, finite-difference Hessian to precondition DFT's relaxation, 5 runs (10 atoms): 10 to 12 s each on 4 vCPUs (AMD EPYC), summing to 56 s.", "VASP, vdW-DF-cx relaxation in a fixed cell for the elastic constants, 5 runs (10 atoms, 6×6×6 k-mesh): from 1.8 min (2 steps) to 8.8 min (3 steps) on 16 vCPUs, summing to 27 min.", "Together these used 7.3 vCPU-hours."]}}